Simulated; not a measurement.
{"formula": "La2OS2", "space_group": "Ibam", "property": "band gap", "method": {"name": "HSE06, without phonons or spin–orbit coupling, but for the values that name the coupling", "program": "dft", "known_error": "In our tests on 150 semiconductors to which it gave 1 to 4 eV, HSE06 missed the measured gap by 0.3 eV on average, and was up to about 1 eV too narrow in ionic ones."}, "notes": ["Coordinates of k are in the reciprocal axes of the conventional cell."], "caution": "The crystal's structure or ground state is in some doubt; see the notes after the results.", "structure": {"cell": {"a": 6.516, "b": 11.687, "c": 5.938}, "sites": [["La", "8j", 0.2111, 0.1077, 0], ["O", "4a", 0, 0, 0.25], ["S", "8j", 0.1636, 0.3551, 0]], "relaxed_in": "r²SCAN", "starting_structure": "a calculated one from the Alexandria database"}, "values": {"band_gap_eV": 1.92, "gap_type": "indirect", "valence_top_at": "Γ", "conduction_bottom_at": "zone-boundary point k = (0, 1, 0)", "least_direct_gap_eV": 2.19, "least_direct_gap_at": "zone-boundary point k = (0, 1, 0)", "band_gap_with_spin_orbit_eV": 1.88}, "ground_state": {"method": "r²SCAN", "program": "dft", "energy_above_hull_meV_per_atom": 26, "band_gap_eV": 1.45, "magnetic_order": "none"}, "notes_on_the_results": {"notes": ["The gap with spin–orbit coupling is HSE06's, less the 0.04 eV that the coupling takes from the gap in r²SCAN on this structure.", "The remaining notes are on the crystal's structure and ground state.", "The crystal lies 26 meV per atom above another structure of this formula, one from the Materials Project in space group P2_1/c."]}, "run_times": {"this_property": ["HSE06 single point with band energies (10 atoms, 75 k-points, bands at 3 k-points): 16 s on 16 vCPUs (AMD EPYC).", "r²SCAN+SOC single point with band energies (10 atoms, 48 k-points, with a search for the band edges over many further k-points): 11 s on 16 vCPUs (AMD EPYC).", "Together these used 7.2 vCPU-minutes.", "Of these, the runs added for a study of the band edges with spin–orbit coupling (methods run: r²SCAN+SOC) used 2.9 vCPU-minutes.", "A calculation may also rest on runs that weren't added for it."]}}